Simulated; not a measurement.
{"formula": "BaCe2ZnS5", "space_group": "I4/mcm", "property": "lattice thermal conductivity", "of": {"temperature_K": 600}, "method": {"name": "the phonons' Boltzmann equation by relaxation times, with three-phonon and isotope scattering but none by spins, and wave-like tunnelling between branches, on forces from r²SCAN", "program": "The DFT code and phono3py 4.13, with our own scripts for the force constants", "known_error": "In our tests near 300 K, some in PBEsol, crystals that were too anharmonic for this method or had imaginary modes came out at 0.3 to 4 times the measured value."}, "notes": ["The forces are those of the ferromagnetic state that was calculated, at 0 K. Heat that the spins carry is left out, and so is their scattering of phonons. That scattering would lower the lattice's part, above all where the spins are disordered. In our test at 300 K, MnF₂, MnO and MnTe, and NiO and Fe₂O₃ with a U, came out at 0.7 to 1.4 times their measured conductivities, but Cr₂O₃ at 3.4 times.", "The remaining notes are on the crystal's structure and ground state.", "r²SCAN leaves the 4f electron of trivalent Ce at the Fermi level, which can make an insulator a metal. A partly filled 4f shell has several states in r²SCAN, and a calculation can end in one that is up to 0.1 eV per atom above the lowest.", "Beside the open 4f shell of trivalent Ce, Eu or Yb, the gap in r²SCAN usually opens at the 4f levels, and was 4 to 8 times too narrow in our tests on five oxides.", "r²SCAN can choose the wrong magnetic order, or give one to a crystal that really has none."], "caution": "Some of these results are doubtful; see the notes after them.", "values": {"conductivity_W_per_m_K": null}, "structure": {"cell": {"a": 7.925, "c": 13.652}, "sites": [["Ba", "4a", 0, 0, 0.25], ["Ce", "8h", 0.1625, 0.6625, 0], ["Zn", "4b", 0, 0.5, 0.25], ["S", "4c", 0, 0, 0], ["S", "16l", 0.15, 0.65, 0.3643]], "relaxed_in": "r²SCAN", "starting_structure": "a measured one from the Crystallography Open Database"}, "ground_state": {"method": "r²SCAN", "program": "dft", "energy_above_hull_meV_per_atom": 3, "magnetic_order": "ferromagnetic", "kind_of_order_is_decided_in_this_method": false}, "notes_on_the_results": {"notes": ["The conductivity isn't settled, since the fitted force constants give imaginary phonons, among them one of 42i cm⁻¹ at Γ, moving the atoms mostly perpendicular to c, with 99% of its kinetic energy on Ce, so the crystal is probably unstable at 0 K in this method.", "With the imaginary modes simply left out, phono3py gives 0.70 W/(m K) at 600 K, as a mean over directions, with principal values from 0.67 to 0.71. That is by relaxation times and tunnelling, and without four-phonon scattering. It may be far off, and counts as no value. In our test in DFT, five real crystals with modes of up to 110i cm⁻¹ came out at 0.3 to 1.9 times their measured conductivities.", "Its harmonic spectrum, by frozen waves, isn't settled, since shifts of the atoms by about 0.003 Å changed the energy or the moments by more than harmonic forces allow. So its stability isn't known, and the same may have spoilt the numbers here.", "The remaining notes are on the crystal's structure and ground state.", "The magnetic order is undecided, since the lowest states are too close to rank with confidence.", "The gap depends on the order: in r²SCAN and on the same k-points, another state, with opposed spins and no net moment, has a gap that is 0.16 eV wider.", "A distortion to a lower symmetry strains the crystal by up to 0.3% and shifts atoms by up to 0.05 Å, which is averaged out in the structure that is given."]}, "run_times": {"this_property": ["Drawing of randomly displaced supercells: 3 s on 4 vCPUs (AMD EPYC).", "r²SCAN single point, 70 runs (spin-polarised): from 48 s (54 atoms, 4 k-points) to 9.5 min (90 atoms, 12 k-points) on 16 vCPUs (AMD EPYC), summing to 3.2 h.", "PBEsol+U single point, 4 runs (18 atoms, spin-polarised): from 22 s (16 k-points, light settings) to 2.1 min (3×3×3 k-mesh) on 4 vCPUs (AMD EPYC), summing to 3.7 min.", "PBEsol+U search for the lowest filling of the orbitals, 2 runs (18 atoms, 2×2×2 k-mesh, spin-polarised, light settings): 94 s to 2.7 min each on 4 vCPUs (AMD EPYC).", "PBEsol+U relaxation, 2 runs (18 atoms, spin-polarised): 2.1 min (5×5×5 k-mesh, 2 steps) and 3.2 min (3×3×3 k-mesh, 12 steps) on 16 vCPUs (AMD EPYC).", "PBEsol+U single point with band energies, 2 runs (18 atoms, 5×5×5 k-mesh, spin-polarised): 25 s (bands at 8 k-points) and 36 s (bands at 31 k-points) on 16 vCPUs (AMD EPYC).", "PBEsol+U DFPT permittivity and Born charges with their ground state (18 atoms, 72 k-points, 288-point k-mesh for the field's response in a reduced basis, spin-polarised): 9.3 min on 16 vCPUs (AMD EPYC).", "phono3py, harmonic phonons, after a fit of force constants to given forces (18 atoms, 490 q-points): 35 s on 16 vCPUs (AMD EPYC).", "phono3py, phonon Boltzmann transport by relaxation times with three-phonon scattering, after a fit of force constants to given forces (18 atoms, 490 q-points): 98 s on 16 vCPUs (AMD EPYC).", "Together these used 56 vCPU-hours."]}}